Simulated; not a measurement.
{"formula": "Sc2Ti2GeSi", "space_group": "P4mm", "property": "vacancy", "of": {"defect": "Ge vacancy", "charge": 0}, "method": {"name": "r²SCAN supercell, relaxed in a fixed cell", "program": "dft", "known_error": "In 25 pure metals the vacancy's energy was 0.3 eV from the measured one on average and up to 1.1 eV off; no alloy or metallic compound was checked, and of magnetic compounds only two oxides, whose O vacancies were 0.3 and 0.9 eV too high."}, "notes": ["It is in an antiferromagnetic supercell of 96 atoms that repeats every 11.0 Å.", "In the compound the chemical potential of Ge is at most its element's, and wherever it is lower, the vacancy costs less by as much.", "The remaining notes are on the crystal's structure and ground state.", "r²SCAN can give a metal moments that are too large, or that the real one lacks, and can choose the wrong order."], "structure": {"cell": {"a": 3.895, "c": 7.277}, "sites": [["Sc", "1a", 0, 0, 0], ["Sc", "1b", 0.5, 0.5, 0.3059], ["Ti", "2c", 0.5, 0, 0.6576], ["Ge", "1a", 0, 0, 0.3937], ["Si", "1b", 0.5, 0.5, 0.9122]], "relaxed_in": "r²SCAN", "starting_structure": "a calculated one from the Open Quantum Materials Database"}, "values": {"formation_energy_with_its_atom_put_in_its_element_eV": 3.71, "the_same_with_no_atom_moved_eV": 3.8, "element_as": "Ge (space group Fd-3m)", "change_of_net_moment_muB": 0.6}, "ground_state": {"method": "r²SCAN", "program": "dft", "energy_above_hull_meV_per_atom": 0, "magnetic_order": "antiferromagnetic"}, "notes_on_the_results": {"notes": ["Relaxing moves the nearest atoms: 4 Ti by 0.01 Å inwards; 5 Sc by 0.05 Å outwards on average.", "A learned potential (PET-OMat) gave DFT its first guess, and found no other low minimum by pushing the atoms around this vacancy."]}, "run_times": {"this_property": ["The learned potential PET-OMat, relaxations of a supercell with a vacancy (95 atoms, 1 defect position): 40 s on 16 vCPUs (AMD EPYC).", "r²SCAN relaxation in a fixed cell, 2 runs (8 k-points, spin-polarised, 4 steps): 77 s (96 atoms) and 5.1 min (95 atoms) on 16 vCPUs (AMD EPYC).", "r²SCAN single point, 3 runs (spin-polarised): from 36 s (12 atoms, 768 k-points) to 12 min (95 atoms, 96 k-points) on 16 vCPUs (AMD EPYC), summing to 14 min.", "r²SCAN single point (12 atoms, 64 k-points, spin-polarised): 29 s on 4 vCPUs (Intel Xeon).", "Together these used 5.7 vCPU-hours.", "Its runs, timed or not, include those on the perfect crystal, but not any shared ones behind its element's energy."]}}